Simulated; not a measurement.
{"series": "Binding of C₅H₇O₂⁻, to give In(III) with n × acetylacetonate, at a net charge of +3 − n", "what_changes": "the number of ligands, n", "about": "These values are gathered from the members' own records, and the series may have further members that aren't given here. A pair of members is compared in the methods that have both. The methods disagree on it if two put it in opposite orders, each by more than any stated margin, and it's otherwise too close to tell if one is within that margin. Signs are counted likewise. A percentage is null where the mean size is within the margin. Agreement between methods doesn't show that they're right.", "quantities": [{"quantity": "log₁₀ K of binding, with 12 outer waters", "methods_and_checks": ["Single points in def2-TZVPD and SMD water, with any CCSD(T) in a local approximation (DLPNO) and near its basis limit, on B3LYP-D4's structures and vibrations of the lowest forms that a learned potential proposed, at 25 °C. Any CCSD(T) has ωB97M-V's outer waters. All methods share their arrangements, which scatter by about 6 kJ/mol a solute, so small differences between members may be chance. Against 553 binding constants that were measured, or follow from measured constants, ωB97M-V's values with 12 outer waters were 2.5 powers of ten off on average (50% of their mean size), with a mean error of +1.8. The other methods' average misses were: PBE0-D3(BJ) 3.3, r²SCAN-D4 2.9, CCSD(T) 2.5 (on 131). Between like-charged cases that differ only in the ion or the ligand, the 2741 changes were off by 67% of their measured mean size, and 92% of the 1754 of a power of ten or more had the right sign. Within one oxidation state, the 2708 changes were off by 67% of their measured mean size, and 92% of the 1736 of a power of ten or more had the right sign. The check of ωB97M-V, whose marks were 2 powers of ten, 50% and 85%, was missed."], "members": [{"member": "n = 1", "note": "[In(H₂O)₆]³⁺ + C₅H₇O₂⁻ ⇌ [In(C₅H₇O₂)(H₂O)₄]²⁺ + 2 H₂O. Its record lists a doubt.", "ωB97M-V": 11.4, "PBE0-D3(BJ)": 12.5, "r²SCAN-D4": 11.5, "CCSD(T)": 12.4}, {"member": "n = 2", "note": "[In(C₅H₇O₂)(H₂O)₄]²⁺ + C₅H₇O₂⁻ ⇌ [In(C₅H₇O₂)₂(H₂O)₂]⁺ + 2 H₂O. Its record lists a doubt.", "ωB97M-V": 7.0, "PBE0-D3(BJ)": 6.8, "r²SCAN-D4": 6.6}], "agreement": {"margin": 0.5, "all methods": {"on_each_member's_sign": {"agree": 2, "disagree": 0}, "on_each_pair's_order": {"agree": 1, "disagree": 0}}, "PBE0-D3(BJ) against ωB97M-V": {"on_each_member's_sign": {"agree": 2, "disagree": 0}, "on_each_pair's_order": {"agree": 1, "disagree": 0}, "mean_difference": 0.45, "mean_absolute_difference_as_percent_of_the_mean_size": 7.1, "mean_absolute_difference_in_changes_between_members_as_percent_of_their_mean_size": 29.5}, "r²SCAN-D4 against ωB97M-V": {"on_each_member's_sign": {"agree": 2, "disagree": 0}, "on_each_pair's_order": {"agree": 1, "disagree": 0}, "mean_difference": -0.15, "mean_absolute_difference_as_percent_of_the_mean_size": 2.7, "mean_absolute_difference_in_changes_between_members_as_percent_of_their_mean_size": 11.4}}}, {"quantity": "log₁₀ K of binding, with no outer waters", "methods_and_checks": ["Single points in def2-TZVPD and SMD water, with any CCSD(T) in a local approximation (DLPNO) and near its basis limit, on B3LYP-D4's structures and vibrations of the lowest forms that a learned potential proposed, at 25 °C. Each species' form was chosen by ωB97M-V, allowing for outer waters, and so needn't be its lowest without them, or in another method. Against 553 binding constants that were measured, or follow from measured constants, ωB97M-V's values with no outer waters were 9.3 powers of ten off on average (185% of their mean size), with a mean error of +9.3. The other methods' average misses were: PBE0-D3(BJ) 10.0, r²SCAN-D4 10.1, LC-ωPBE-D3(BJ) 10.4, CCSD(T) 9.1 (on 188). Between like-charged cases that differ only in the ion or the ligand, the 2741 changes were off by 121% of their measured mean size, and 93% of the 1754 of a power of ten or more had the right sign. Within one oxidation state, the 2708 changes were off by 120% of their measured mean size, and 93% of the 1736 of a power of ten or more had the right sign. The check of ωB97M-V, whose marks were 2 powers of ten, 50% and 85%, was missed."], "members": [{"member": "n = 1", "note": "[In(H₂O)₆]³⁺ + C₅H₇O₂⁻ ⇌ [In(C₅H₇O₂)(H₂O)₄]²⁺ + 2 H₂O. Its record lists a doubt.", "ωB97M-V": 20.3, "PBE0-D3(BJ)": 20.4, "r²SCAN-D4": 20.2, "LC-ωPBE-D3(BJ)": 20.9, "CCSD(T)": 21.4}, {"member": "n = 2", "note": "[In(C₅H₇O₂)(H₂O)₄]²⁺ + C₅H₇O₂⁻ ⇌ [In(C₅H₇O₂)₂(H₂O)₂]⁺ + 2 H₂O. Its record lists a doubt.", "ωB97M-V": 17.5, "PBE0-D3(BJ)": 17.3, "r²SCAN-D4": 17.2, "LC-ωPBE-D3(BJ)": 18.0}], "agreement": {"margin": 0.5, "all methods": {"on_each_member's_sign": {"agree": 2, "disagree": 0}, "on_each_pair's_order": {"agree": 1, "disagree": 0}}, "PBE0-D3(BJ) against ωB97M-V": {"on_each_member's_sign": {"agree": 2, "disagree": 0}, "on_each_pair's_order": {"agree": 1, "disagree": 0}, "mean_difference": -0.05, "mean_absolute_difference_as_percent_of_the_mean_size": 0.8, "mean_absolute_difference_in_changes_between_members_as_percent_of_their_mean_size": 10.7}, "r²SCAN-D4 against ωB97M-V": {"on_each_member's_sign": {"agree": 2, "disagree": 0}, "on_each_pair's_order": {"agree": 1, "disagree": 0}, "mean_difference": -0.2, "mean_absolute_difference_as_percent_of_the_mean_size": 1.1, "mean_absolute_difference_in_changes_between_members_as_percent_of_their_mean_size": 7.1}, "LC-ωPBE-D3(BJ) against ωB97M-V": {"on_each_member's_sign": {"agree": 2, "disagree": 0}, "on_each_pair's_order": {"agree": 1, "disagree": 0}, "mean_difference": 0.55, "mean_absolute_difference_as_percent_of_the_mean_size": 2.9, "mean_absolute_difference_in_changes_between_members_as_percent_of_their_mean_size": 3.6}}}, {"quantity": "the product's shortest bond from the centre to that ligand, in Å", "methods_and_checks": ["B3LYP-D4 in C-PCM water, with no outer waters. Each species' form was chosen by ωB97M-V, allowing for outer waters, and so needn't be its lowest without them, or in another method."], "members": [{"member": "n = 1", "note": "In [In(C₅H₇O₂)(H₂O)₄]²⁺.", "B3LYP-D4": 2.118}, {"member": "n = 2", "note": "In [In(C₅H₇O₂)₂(H₂O)₂]⁺.", "B3LYP-D4": 2.129}]}]}